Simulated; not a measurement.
{"formula": "SmPO4", "space_group": "P2_1/c", "property": "the electronic and static permittivities, Born charges and optical vibrations at Γ", "method": {"name": "the dielectric response, starting from the crystal as relaxed in HSEsol", "program": "our DFT code", "run_in": "HSEsol", "as_run": ["Our DFT code calculated the response to a field and the vibrations at Γ by perturbation theory in HSEsol, for the relaxed crystal. The force constants come from a coarser k-mesh than usual, and are corrected by the change that r²SCAN shows between the two."], "by_quantity": ["birefringence: HSEsol, of the electrons alone, at long wavelengths; in size", "refractive index: HSEsol, of the electrons alone, at long wavelengths"], "in_general": "Perturbation theory gives the electronic permittivity and, except in most magnets, the Born charges. Where it can't take the ground state's functional, another stands in. Harmonic vibrations give the ions' part. Against measurements, r²SCAN's electronic permittivity was typically 5% off (HSE06's 2%), at worst 31% high or 66% low, and the top frequency 3%. Across 120 crystals, r²SCAN's static permittivity was typically 4% off below 20, and 21% above. Our DFT code gives the electrons' response and force constants. A repeat uses VASP. Our own scripts take slopes where runs give only forces or Berry phases, impose symmetry and sum rules, find the modes, and apply Gonze and Lee's formulas.", "caveats": ["Our PAW files hold the 4f electrons of Sm in the core, as those of a trivalent ion, so its 4f moments and levels are left out unless a method treats that shell by name."]}, "notes": ["Our DFT code calculated the response to a field and the vibrations at Γ by perturbation theory in HSEsol, for the relaxed crystal. The force constants come from a coarser k-mesh than usual, and are corrected by the change that r²SCAN shows between the two."], "values": {"electronic_permittivity": 3.22, "static_permittivity": 10.6, "refractive_index": 1.795, "birefringence": 0.063, "lowest_optical_vibration_at_Γ_in_cm⁻¹": 89, "highest_vibration_at_Γ_without_the_longitudinal_shift_in_cm⁻¹": 1136, "highest_vibration_at_Γ_with_the_longitudinal_shift_in_cm⁻¹": 1216}, "structure": {"cell": {"a": 6.298, "b": 6.845, "c": 7.976, "beta": 126.02}, "sites": [["Sm", "4e", 0.1847, 0.1554, 0.2824], ["P", "4e", 0.3099, 0.6614, 0.1973], ["O", "4e", 0.117, 0.6655, 0.6169], ["O", "4e", 0.1865, 0.5027, 0.2496], ["O", "4e", 0.3402, 0.6024, 0.0273], ["O", "4e", 0.4097, 0.2112, 0.1221]], "relaxed_in": "HSEsol", "starting_structure": "a measured one from the Crystallography Open Database"}, "notes_on_the_results": {"notes": ["Electronic permittivity ε∞, with the ions held: 3.15 along b, and from 3.14 to 3.37 in the plane of a and c, with a mean of 3.22. Well below the gap and above the vibrations, the mean gives a refractive index of 1.795, and the birefringence is 0.063.", "Born charges in e, as means over directions: Sm +4.04, P +3.62 (principal values +3.30, +3.43 and +4.12), O1 −1.93 (principal values −2.54, −1.76 and −1.50), O2 −1.92 (principal values −2.78, −1.90 and −1.09), O3 −1.92 (principal values −2.68, −1.84 and −1.25), O4 −1.88 (principal values −2.64, −1.93 and −1.06).", "Static permittivity, with the ions free and the cell held: 9.42 along b, and from 9.92 to 12.6 in the plane of a and c, with a mean of 10.6. Of the 7.43 that the ions add to the mean, 1.16 comes from the vibration at 191 cm⁻¹ (kinetic energy 63% O and 27% Sm), 1.14 from that at 212 cm⁻¹ (60% O and 34% Sm) and 1.01 from that at 170 cm⁻¹ (67% O and 24% Sm). The lowest vibration that adds 0.1 or more is at 95 cm⁻¹ (85% Sm and 12% O), and adds 0.13. The polar vibrations' mean frequency, weighted by what each adds and taken over inverse squares, is 185 cm⁻¹.", "Optical vibrations at Γ, without the longitudinal shift, run from 89 to 1136 cm⁻¹, and number 69. The lowest one's kinetic energy is 75% Sm and 21% O, and the highest one's 59% O and 41% P. With the field that a long polar wave brings, the highest frequency in any direction is 1216 cm⁻¹."]}, "run_times": {"this_calculation": ["Our DFT code, HSEsol DFPT Γ-point phonons with their ground state (24 atoms, 20 k-points): 35 min on 16 vCPUs (AMD EPYC).", "Our DFT code, r²SCAN DFPT Γ-point phonons with their ground state, 2 runs (24 atoms): 5.5 min (20 k-points) and 9.8 min (36 k-points) on 16 vCPUs (Intel Xeon).", "Our DFT code, HSEsol single point (24 atoms, 12 k-points): 32 s on 16 vCPUs (AMD EPYC).", "Our DFT code, HSEsol DFPT permittivity and Born charges with their ground state (24 atoms, 12 k-points): 7.0 min on 16 vCPUs (Intel Xeon).", "Together these used 15 vCPU-hours."]}}